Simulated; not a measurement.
{"formula": "ZrNb5C5", "space_group": "C2/m", "property": "plasma frequency and Fermi velocity", "method": {"name": "r²SCAN", "program": "The DFT code and BoltzTraP2 26.3.1", "known_error": "In our tests on 28 metals, its plasma frequencies missed the measured ones by 13% in the median and were mostly too high, most of all in the magnets Fe and FeSn, at 1.7 and 2.6 times the measured."}, "notes": ["BoltzTraP2 interpolated the bands from 1146 irreducible k-points. The sums over the Fermi surface are at 300 K, without spin–orbit coupling. The plasma frequency is Drude's, unscreened. All electrons are taken to have one mean free path λ, which isn't calculated. Correlations that make electrons heavier are left out."], "structure": {"cell": {"a": 10.04, "b": 4.536, "c": 6.342, "beta": 108.6}, "sites": [["Zr", "2a", 0, 0, 0], ["Nb", "2c", 0, 0, 0.5], ["Nb", "4i", 0.3256, 0, 0.6682], ["Nb", "4i", 0.3288, 0, 0.1599], ["C", "2b", 0, 0.5, 0], ["C", "4i", 0.1682, 0, 0.34], ["C", "4i", 0.1708, 0, 0.8312]], "relaxed_in": "r²SCAN", "starting_structure": "a calculated one from the Alexandria database"}, "values": {"plasma_frequency_eV": 3.49, "rms_fermi_velocity_1e5_m_per_s": 4.22, "resistivity_times_mean_free_path_1e-16_ohm_m2": 18.6, "lowest_plasma_frequency_eV": 2.95, "highest_plasma_frequency_eV": 3.82, "resistivity_times_mean_free_path_along_best_axis_1e-16_ohm_m2": 16.3, "resistivity_times_mean_free_path_along_worst_axis_1e-16_ohm_m2": 22.9}, "ground_state": {"method": "r²SCAN", "program": "dft", "energy_above_hull_meV_per_atom": 48, "magnetic_order": "none"}, "notes_on_the_results": {"notes": ["The plasma frequency is 3.82 eV along b, 3.63 at 6° from c and 2.95 at 6° from the normal to the bc plane, with a root mean square of 3.49. On their own k-mesh, these sums have 0.32 states per eV and atom at the Fermi level.", "The resistivity times λ is 16.3 × 10⁻¹⁶ Ω m² along b, 17.8 at 7° from the normal to the ab plane and 22.9 at 7° from a, with a harmonic mean of 18.6."]}, "run_times": {"this_property": ["r²SCAN single point with band energies, 5 runs (11 atoms, 288 k-points): from 10 s (bands at 152 k-points) to 28 s (bands at 1,146 k-points) on 16 vCPUs, summing to 86 s.", "BoltzTraP2, band interpolation and Boltzmann transport, 3 runs (11 atoms, 5 bands): from 4 s (152 irreducible k-points) to 8 s (1,146 irreducible k-points) on 4 vCPUs (AMD EPYC), summing to 17 s.", "Together these used 24 vCPU-minutes."]}}